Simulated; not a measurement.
{"material": "amorphous SiO₂/largely crystalline HfO₂ with an oxide layer of 50% Gd and 50% Nb", "family": "dipole layers between amorphous silica and largely crystalline hafnia", "design": {"dopant": "Nb", "codopant": "Gd", "share": 50}, "added_cations_1e14_per_cm2": {"Gd": 3.63, "Nb": 3.63}, "method": "Learned potentials made this structure. NEP89 quenched the two films, and PET-MAD relaxed them, and then, with every mass set to 25 u, melted the middle of the stack at 5000 K, held it at 3200 K for 4.5 ps, cooled it to 1400 K in 9 ps and then to 100 K, and relaxed it. r²SCAN in VASP at 420 eV (PAW, Γ point, dipole correction) then relaxed it for up to 12 steps, towards 0.12 eV/Å. Atoms tagged 0 stayed where the potentials put them, and those tagged 2 moved as one body. A threshold shift is the vacuum step of a blank, which is the same stack with a layer of HfO₂, less this stack's. The learned potential is poor for open 4f shells, so it melted Y in place of Gd, and only the DFT relaxation tells the two apart. There Gd is trivalent, with its 4f electrons held in the core, so their levels are left out of the gap. Our DFT code has no PAW file of Eu, Gd or Yb with 4f in the core, so VASP calculated these cells. The undoped ones are our DFT code's.", "check_against_measurements": "This method missed its check: for six elements, differences between mean shifts were 0.32 V off, where 0.25 was allowed and predicting no change gives 0.44. That supports a large change's direction, and not its size. The other quantities are unchecked. Measured with Gd alone, in other stacks: about −0.35 V from a cap of unknown dose, though +0.11 V without the gate's silicon overlayer (Caraveo-Frescas et al., Applied Physics Letters, 2012). No measured shift was compared for Nb.", "limits": "There is no silicon channel, gate metal or fixed charge, and the layer was put at the interface by hand. The potentials have no explicit long-range electrostatics. PET-MAD's energies favour large dipoles more than r²SCAN's do, so it probably exaggerates differences between layers. The slab's free faces can set its gap. The melt's height is fixed by an assumed volume for each oxide, which the added thickness mostly repeats.", "note": "This is one small glass. Its step scatters from glass to glass by 0.6 to 1.2 V, depending on the layer, so only the mean of many is a prediction. A state's shares are of its weight inside VASP's PAW spheres, and another division would give other shares.", "zero_of_the_shifts": "The blank only adds HfO₂ to HfO₂, which should shift nothing, yet its vacuum step lies 0.26 ± 0.05 V from that of the stack with no layer, for an unknown cause. So the zero of these shifts is unsure by about that much, and those from the blank were mostly more negative than the measured ones. This layer's mean shift is negative from the blank and positive from the stack with no layer, so the calculation doesn't show which way it moves a threshold.", "threshold_shift_of_all_cells_V": {"mean": -0.213, "standard_error": 0.074, "cells": 127, "mean_from_the_stack_with_no_layer": 0.05}, "r2SCAN": {"vacuum_step_hafnia_less_silica_eV": -0.267, "slab_gap_eV": 3.147, "highest_filled_state_shares": {"Si": 0.0, "O": 0.91, "Hf": 0.09, "Gd": 0.0, "Nb": 0.0}, "lowest_empty_state_shares": {"Si": 0.0, "O": 0.16, "Hf": 0.07, "Gd": 0.02, "Nb": 0.75}, "threshold_shift_V": -0.129, "largest_force_left_eV_per_angstrom": 0.055, "dopants": {"Gd": {"effective_coordination_number": 5.89, "oxygen_bond_angstrom": 2.331, "share_of_its_oxygens_on_Si": 0.39, "share_of_its_oxygens_on_Hf": 0.48}, "Nb": {"effective_coordination_number": 4.64, "oxygen_bond_angstrom": 1.948, "share_of_its_oxygens_on_Si": 0.14, "share_of_its_oxygens_on_Hf": 0.62}}, "Si_O_Si_bridges": 43, "oxygens_on_one_Si": 10, "O_O_bonds": 0}, "structure_from_the_learned_potentials": {"cell_angstrom": [10.5, 10.5, 30.0], "elements": "Si O O Si Si Si Si O O Si Si O Si O O O O O O Si O O Si O O O O Si O Si O Si O O O O O O Si O O O Si O Si O Si Si O Si O Si Si O O Si O O O O O O O Si O Si O O O O O O O O O O Hf O O O O O O Hf Hf O Hf Hf Hf Hf O Hf O O Hf Hf Hf O O O O O O Hf Hf O O O O O O O Hf O O Hf O O O O O Hf O Hf O O O O O O O Hf O Hf O Hf Hf O O O Hf O Hf Hf Gd O O O O O Gd Gd O O O Nb O O Nb O Gd O O O Nb O O Nb", "tags": "111001111100101010001101100110101000101010111000011100101001101101110101111211211211111112111211211121221121112122111221211122121221121121112211111111111111111111111111", "positions_angstrom": [[9.548, 1.247, 12.911], [4.949, 6.106, 11.087], [4.252, 0.11, 12.156], [3.596, 3.694, 6.405], [5.059, 10.08, 8.225], [6.039, 5.818, 12.27], [10.2, 5.504, 13.169], [9.583, 10.289, 12.107], [8.704, 3.257, 15.318], [3.762, 6.22, 14.062], [6.963, 6.134, 7.992], [6.933, 4.547, 8.283], [9.843, 9.499, 10.67], [4.485, 0.013, 5.014], [8.263, 3.794, 10.424], [4.47, 0.942, 7.528], [0.851, 4.474, 13.677], [0.477, 1.61, 7.672], [4.698, 9.013, 7.077], [1.615, 8.083, 6.863], [3.021, 5.634, 12.747], [10.328, 6.165, 9.138], [4.222, 6.594, 6.358], [0.388, 2.117, 12.612], [8.901, 4.602, 12.874], [10.227, 4.294, 7.014], [6.672, 10.283, 8.391], [4.583, 9.363, 11.124], [2.965, 2.729, 13.336], [5.058, 1.201, 6.011], [1.263, 2.379, 15.158], [3.952, 9.093, 5.613], [10.011, 0.083, 9.513], [4.401, 7.62, 5.077], [2.312, 8.982, 5.654], [0.42, 6.954, 6.791], [9.842, 6.541, 14.381], [8.428, 6.353, 7.289], [2.997, 3.378, 9.213], [5.656, 6.439, 7.1], [0.563, 8.435, 10.582], [4.059, 3.789, 7.952], [1.384, 2.941, 13.611], [3.173, 1.926, 9.836], [7.218, 3.251, 9.253], [4.502, 2.638, 5.561], [7.608, 0.792, 7.492], [0.862, 3.185, 7.489], [8.03, 2.126, 8.364], [7.184, 7.809, 10.665], [3.643, 10.443, 14.921], [0.647, 6.808, 10.385], [9.959, 5.845, 7.53], [2.048, 3.235, 6.388], [8.562, 8.57, 10.493], [10.395, 0.1, 7.925], [6.83, 7.113, 9.27], [1.39, 3.783, 8.915], [3.802, 5.15, 5.756], [4.297, 9.709, 9.585], [6.113, 8.887, 11.202], [8.996, 0.065, 7.063], [2.243, 6.491, 10.277], [3.361, 5.755, 11.161], [0.916, 9.347, 7.664], [7.965, 3.644, 11.999], [5.995, 2.606, 10.059], [3.57, 8.321, 11.836], [6.688, 1.162, 6.176], [3.402, 4.232, 10.58], [2.917, 7.122, 7.272], [7.332, 6.678, 11.839], [4.014, 2.374, 20.575], [7.823, 4.129, 17.796], [9.178, 2.403, 20.041], [6.759, 0.151, 24.986], [1.143, 4.47, 18.753], [6.663, 1.172, 19.994], [8.689, 5.928, 23.346], [10.395, 0.67, 17.798], [9.973, 5.194, 19.941], [9.953, 3.887, 22.604], [2.799, 0.886, 17.11], [10.011, 2.06, 16.221], [8.39, 7.955, 19.382], [2.17, 9.298, 18.439], [4.687, 3.684, 19.026], [5.412, 6.512, 20.299], [0.17, 2.24, 21.566], [5.287, 5.728, 23.855], [9.143, 7.45, 21.224], [5.685, 2.159, 21.916], [4.658, 8.129, 19.212], [3.6, 9.319, 23.814], [5.645, 9.866, 20.139], [10.365, 5.85, 21.996], [7.626, 7.506, 22.639], [1.407, 0.806, 20.667], [6.734, 4.752, 15.561], [3.804, 10.305, 20.942], [6.671, 4.729, 24.829], [3.84, 5.353, 15.427], [0.391, 7.429, 23.11], [5.519, 9.77, 23.795], [2.824, 1.046, 19.202], [6.653, 8.263, 20.932], [7.433, 2.594, 22.896], [3.724, 7.405, 21.495], [1.368, 3.548, 20.508], [3.867, 5.078, 20.322], [2.011, 2.391, 22.73], [9.315, 9.792, 20.082], [2.763, 0.463, 22.558], [6.085, 7.798, 23.966], [8.062, 1.57, 17.123], [4.138, 9.795, 16.868], [4.606, 0.243, 18.599], [6.404, 0.183, 22.178], [4.645, 4.015, 22.832], [1.086, 8.028, 20.768], [3.533, 6.459, 24.357], [2.92, 3.985, 21.849], [8.998, 9.344, 16.433], [8.362, 0.782, 19.015], [8.568, 9.185, 23.257], [9.912, 0.719, 22.701], [5.114, 8.031, 16.3], [8.924, 2.315, 24.935], [1.299, 9.612, 13.3], [1.86, 5.554, 22.323], [4.48, 1.205, 23.382], [2.618, 7.683, 19.695], [2.767, 3.116, 18.402], [8.201, 0.844, 23.816], [1.997, 6.195, 18.548], [10.258, 9.187, 21.959], [8.325, 3.97, 24.03], [7.435, 7.028, 16.784], [5.18, 5.545, 18.31], [6.303, 3.72, 20.358], [2.483, 7.587, 23.113], [1.478, 9.518, 22.862], [8.14, 4.268, 19.641], [5.52, 6.068, 16.468], [9.815, 8.949, 14.351], [7.385, 6.207, 19.596], [0.996, 8.956, 15.905], [7.526, 8.775, 14.405], [3.121, 7.682, 14.369], [6.421, 4.211, 12.344], [3.583, 2.254, 15.568], [4.431, 2.287, 11.505], [6.225, 6.002, 22.1], [0.006, 3.859, 17.213], [5.368, 6.354, 13.655], [7.128, 8.925, 16.149], [5.772, 2.236, 14.734], [8.223, 2.1, 12.484], [3.035, 9.36, 13.464], [7.234, 9.44, 18.579], [8.85, 5.335, 16.172], [9.562, 0.785, 14.477], [0.12, 6.238, 11.806], [10.012, 7.742, 18.198], [0.368, 9.292, 17.531], [5.238, 2.967, 17.172], [5.953, 10.416, 16.328], [6.839, 2.834, 16.055]]}, "structure_after_r2SCAN": {"cell_angstrom": [10.5, 10.5, 30.0], "elements": "Si O O Si Si Si Si O O Si Si O Si O O O O O O Si O O Si O O O O Si O Si O Si O O O O O O Si O O O Si O Si O Si Si O Si O Si Si O O Si O O O O O O O Si O Si O O O O O O O O O O Hf O O O O O O Hf Hf O Hf Hf Hf Hf O Hf O O Hf Hf Hf O O O O O O Hf Hf O O O O O O O Hf O O Hf O O O O O Hf O Hf O O O O O O O Hf O Hf O Hf Hf O O O Hf O Hf Hf Gd O O O O O Gd Gd O O O Nb O O Nb O Gd O O O Nb O O Nb", "tags": "111001111100101010001101100110101000101010111000011100101001101101110101111211211211111112111211211121221121112122111221211122121221121121112211111111111111111111111111", "positions_angstrom": [[9.633, 1.133, 12.891], [5.04, 6.006, 11.063], [4.298, 0.017, 12.115], [3.596, 3.694, 6.405], [5.059, 10.08, 8.225], [6.147, 5.739, 12.235], [10.316, 5.398, 13.147], [9.638, 10.188, 12.082], [8.892, 3.092, 15.283], [3.904, 6.139, 14.07], [6.963, 6.134, 7.992], [6.933, 4.547, 8.283], [9.907, 9.443, 10.636], [4.485, 0.013, 5.014], [8.319, 3.758, 10.395], [4.47, 0.942, 7.528], [0.966, 4.358, 13.623], [0.477, 1.61, 7.672], [4.698, 9.013, 7.077], [1.615, 8.083, 6.863], [3.126, 5.595, 12.757], [10.36, 6.138, 9.135], [4.222, 6.594, 6.358], [0.487, 1.984, 12.595], [9.019, 4.507, 12.834], [10.227, 4.294, 7.014], [6.672, 10.283, 8.391], [4.657, 9.279, 11.098], [3.056, 2.64, 13.328], [5.058, 1.201, 6.011], [1.345, 2.229, 15.124], [3.952, 9.093, 5.613], [10.044, 0.07, 9.515], [4.401, 7.62, 5.077], [2.312, 8.982, 5.654], [0.42, 6.954, 6.791], [9.972, 6.394, 14.389], [8.428, 6.353, 7.289], [3.002, 3.362, 9.221], [5.656, 6.439, 7.1], [0.632, 8.389, 10.544], [4.059, 3.789, 7.952], [1.474, 2.818, 13.594], [3.182, 1.903, 9.832], [7.241, 3.256, 9.243], [4.502, 2.638, 5.561], [7.608, 0.792, 7.492], [0.862, 3.185, 7.489], [8.03, 2.126, 8.364], [7.257, 7.775, 10.642], [3.749, 10.367, 14.846], [0.714, 6.759, 10.374], [9.959, 5.845, 7.53], [2.048, 3.235, 6.388], [8.638, 8.508, 10.412], [10.395, 0.1, 7.925], [6.823, 7.114, 9.256], [1.39, 3.783, 8.915], [3.802, 5.15, 5.756], [4.327, 9.649, 9.577], [6.203, 8.863, 11.189], [8.996, 0.065, 7.063], [2.308, 6.442, 10.269], [3.436, 5.722, 11.165], [0.916, 9.347, 7.664], [8.065, 3.562, 11.974], [6.02, 2.605, 10.036], [3.68, 8.19, 11.79], [6.688, 1.162, 6.176], [3.415, 4.197, 10.588], [2.917, 7.122, 7.272], [7.424, 6.62, 11.786], [4.099, 1.983, 20.436], [7.979, 3.816, 17.746], [9.255, 2.006, 19.944], [6.835, -0.25, 24.831], [1.33, 4.162, 18.67], [6.755, 0.797, 19.861], [8.765, 5.527, 23.191], [10.518, 0.43, 17.757], [10.114, 4.807, 19.839], [10.029, 3.486, 22.45], [2.84, 0.6, 17.039], [10.134, 1.828, 16.196], [8.432, 7.552, 19.208], [2.273, 9.025, 18.389], [4.811, 3.319, 18.947], [5.488, 6.138, 20.2], [0.26, 1.844, 21.437], [5.363, 5.327, 23.701], [9.223, 7.072, 21.069], [5.773, 1.772, 21.776], [4.772, 7.751, 19.108], [3.676, 8.918, 23.659], [5.735, 9.497, 19.999], [10.439, 5.467, 21.867], [7.702, 7.105, 22.485], [1.49, 0.4, 20.564], [6.906, 4.617, 15.539], [3.874, 9.898, 20.79], [6.748, 4.328, 24.675], [3.99, 5.232, 15.407], [0.468, 7.028, 22.955], [5.595, 9.369, 23.641], [2.894, 0.686, 19.104], [6.743, 7.889, 20.788], [7.509, 2.193, 22.741], [3.812, 7.02, 21.369], [1.496, 3.09, 20.338], [3.962, 4.674, 20.222], [2.087, 1.99, 22.576], [9.444, 9.379, 19.845], [2.84, 0.062, 22.404], [6.161, 7.398, 23.811], [8.177, 1.301, 17.02], [4.172, 9.557, 16.724], [4.666, -0.112, 18.478], [6.481, -0.218, 22.024], [4.721, 3.614, 22.678], [1.172, 7.655, 20.633], [3.609, 6.058, 24.203], [2.996, 3.584, 21.721], [9.102, 9.156, 16.451], [8.46, 0.431, 18.875], [8.644, 8.784, 23.102], [9.988, 0.318, 22.546], [5.237, 7.803, 16.282], [9.0, 1.914, 24.78], [1.354, 9.495, 13.244], [1.936, 5.153, 22.168], [4.556, 0.804, 23.227], [2.735, 7.4, 19.589], [2.926, 2.852, 18.206], [8.278, 0.443, 23.662], [2.148, 5.908, 18.46], [10.34, 8.789, 21.812], [8.402, 3.57, 23.876], [7.537, 6.819, 16.94], [5.317, 5.187, 18.265], [6.419, 3.316, 20.256], [2.559, 7.186, 22.959], [1.554, 9.117, 22.707], [8.264, 3.895, 19.587], [5.671, 5.847, 16.489], [9.917, 8.768, 14.324], [7.495, 5.802, 19.565], [1.12, 8.721, 15.881], [7.636, 8.523, 14.412], [3.277, 7.608, 14.398], [6.536, 4.14, 12.336], [3.678, 2.116, 15.589], [4.489, 2.227, 11.517], [6.302, 5.61, 21.969], [0.161, 3.594, 17.184], [5.496, 6.269, 13.628], [7.18, 8.728, 16.166], [5.9, 2.103, 14.608], [8.329, 2.012, 12.439], [3.114, 9.262, 13.412], [7.287, 9.118, 18.466], [9.06, 5.17, 16.229], [9.648, 0.64, 14.449], [0.209, 6.201, 11.81], [10.07, 7.314, 18.027], [0.417, 8.986, 17.52], [5.407, 2.715, 17.093], [5.991, 10.217, 16.228], [7.008, 2.645, 15.948]]}, "run_times": ["melt and quench of 2 cells with the learned potential PET-MAD, 64 runs (168 atoms): 2,176 to 6,065 s each on 4 vCPUs (AMD EPYC, Intel Xeon).", "r²SCAN relaxation in VASP, 128 runs (168 atoms): 936 to 8,833 s each on 16 vCPUs (AMD EPYC, Intel Xeon).", "HSE06 single point in VASP, 4 runs (168 atoms): 1,689 to 2,091 s each on 16 vCPUs (AMD EPYC)."]}